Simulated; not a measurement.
{"formula": "LaCuOSe", "space_group": "P4/nmm", "property": "point defect", "of": {"defect": "Se on O's site"}, "method": {"name": "HSE06 supercell at one k-point, with the atoms held where r²SCAN left them after a search in PBEsol, and corrected for its size", "program": "VASP 6.6.1, with our DFT code for the band gap and the permittivities, and pydefect 0.10.1 for the correction", "known_error": "This sort of defect wasn't checked systematically, but donors' levels deeper than 0.1 eV were 0.3 eV from measured ones on average, and anion vacancies' 0.5 eV."}, "notes": ["Charges from +2 to −2 were calculated, in a supercell of 64 atoms whose images lie 11.5 Å apart. There, at one mean-value k-point, away from Γ, VASP relaxed 15 defect structures with PBEsol, and then, with r²SCAN, the best at each charge that the defect held. A relaxation stops, often at its first step in the second functional, once it is predicted to gain under 4 meV more in the first or 8 meV in the second, and that gain is counted. One that runs out of steps may have up to 50 meV left. The size correction (after Kumagai and Oba) uses a static permittivity of 17 to 21 by axis.", "VASP then ran HSE06 on one of the defect's structures and on the perfect cell, with the atoms held. Those are the states that were stable in r²SCAN or might become so, and the hybrid hasn't tested any other charge. The valence-band top is the perfect cell's highest level, moved by r²SCAN's step from its k-point to the true top, and the gap of 2.7 eV is HSE06's by our DFT code.", "An electron that might trap itself beside it wasn't sought. Only the nearest neighbours are listed, so longer bonds may be left out.", "The remaining notes are on the crystal's structure and ground state.", "r²SCAN puts Cu's and Ag's filled d levels too high, so such a compound's gap is typically 0.6 to 1.1 eV too narrow, and can close."], "caution": "Some of these results are doubtful; see the notes after them.", "values": {"host_band_gap_eV": 2.71, "stable_charges": [0], "transition_levels": []}, "structure": {"origin_choice": 2, "cell": {"a": 4.057, "c": 8.815}, "sites": [["La", "2c", 0.25, 0.25, 0.3596], ["Cu", "2a", 0.75, 0.25, 0], ["O", "2b", 0.75, 0.25, 0.5], ["Se", "2c", 0.25, 0.25, 0.8331]], "relaxed_in": "r²SCAN", "starting_structure": "a measured one from the Crystallography Open Database"}, "ground_state": {"method": "r²SCAN", "program": "our DFT code", "energy_above_hull_meV_per_atom": 0, "magnetic_order": "none"}, "notes_on_the_results": {"notes": ["The defect is neutral at every Fermi level, with no level found in the gap. No positive state was found to be stable in the gap. No negative state was found to be stable in the gap.", "Counting from the valence-band top, the study from r²SCAN's energies, in the same gap, has no level in the gap.", "At a charge of 0, it has 4 La at 2.68 Å and 4 O at 2.95 to 2.98 Å, where O had 4 La at 2.38 Å and 4 O at 2.87 Å.", "Much of the conduction-band bottom lies on La, whose 4f levels r²SCAN misplaces, so the defect's levels are less sure than usual.", "HSE06 often makes so wide a gap too narrow, by a few tenths of an eV or, in the widest, by over 2 eV, so levels may lie further from one edge or both than is given, and one just inside the true gap may be missed."]}, "run_times": {"this_property": ["Our DFT code, r²SCAN single point (8 atoms, 64 k-points): 8 s on 4 vCPUs (AMD EPYC).", "Our DFT code, HSE06 single point with band energies (8 atoms, 64 k-points, bands at 2 k-points): 39 s on 16 vCPUs (AMD EPYC).", "Our DFT code, r²SCAN single point with band energies (8 atoms, 128 k-points, bands at 4 k-points): 8 s on 4 vCPUs (AMD EPYC).", "Our DFT code, r²SCAN DFPT Γ-point phonons, permittivity and Born charges with their ground state (8 atoms, 100 k-points, further k-points of its own for the field's response): 32 s on 16 vCPUs (AMD EPYC).", "pydefect, finite-size charge corrections, 12 runs: 2 to 4 s each on 4 vCPUs (AMD EPYC), summing to 28 s.", "Its runs, timed or not, include those on the perfect crystal, and the semilocal search for the defect's structures."]}}